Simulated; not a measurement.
{"formula": "Ag2CdSiTe2Se2", "space_group": "C2", "property": "point defect", "of": {"defect": "N on Se's site"}, "method": {"name": "r²SCAN+rVV10 supercell at one k-point, searched from several starting structures in PBEsol, corrected for its size, and set against HSE06's band edges", "program": "VASP 6.6.1, with our DFT code for the band edges and the permittivity, and pydefect 0.10.1 for the correction", "known_error": "Twenty-four acceptors' levels were 0.26 eV from measured ones on average, and mostly too deep; formation energies were 0.5 eV off for Schottky and Frenkel pairs, nearly all in halides, and a like calculation of neutral oxygen vacancies was 0.8 eV off."}, "notes": ["Charges from +1 to −1 were calculated, in a supercell of 48 atoms whose images lie 11.4 Å apart. There, at one mean-value k-point, away from Γ, VASP relaxed nine defect structures with PBEsol, and then, with r²SCAN+rVV10, the best at each charge that the defect held. A relaxation stops, often at its first step in the second functional, once it is predicted to gain under 4 meV more in the first or 8 meV in the second, and that gain is counted. One that runs out of steps may have up to 50 meV left. The size correction (after Kumagai and Oba) uses a static permittivity of 10.2 to 11.5 by axis.", "The remaining notes are on the crystal's structure and ground state.", "r²SCAN+rVV10 puts Cu's and Ag's filled d levels too high, so such a compound's gap is typically 0.6 to 1.1 eV too narrow, and can close.", "With spin–orbit coupling a gap in r²SCAN+rVV10 is usually too narrow, so it needn't be nearer the real one than the gap without."], "caution": "Some of these results are doubtful; see the notes after them.", "structure": {"cell": {"a": 13.541, "b": 6.044, "c": 6.004, "beta": 114.75}, "sites": [["Ag", "4c", 0.2487, 0, 0.2842], ["Cd", "2a", 0, 0.533, 0], ["Si", "2b", 0, 0.051, 0.5], ["Te", "4c", 0.1277, 0.8039, 0.8387], ["Se", "4c", 0.1102, 0.253, 0.3738]], "relaxed_in": "r²SCAN+rVV10", "starting_structure": "a calculated one from the Open Quantum Materials Database"}, "values": {"host_band_gap_eV": 1.33, "stable_charges": [0, -1], "transition_levels": [{"charges": "0/-1", "above_valence_band_eV": 0.13, "below_conduction_band_eV": 1.2, "kind": "probably a shallow acceptor"}], "formation_energy_with_fermi_level_at_valence_band_top_eV": {"0": 3.5, "-1": 3.63}, "formation_energy_with_fermi_level_in_mid_gap_eV": 2.96, "growth_for_these_energies": {"favours_the_defect": "most", "chemical_potentials_from_elements_at_0_K_eV": {"N": -1.91, "Se": -0.47}, "in_equilibrium_with": ["the phases into which the crystal would decompose, in its place", "elemental Te", "solid CdTe from the Materials Project", "solid SiSe₂ (structure by analogy)", "solid Si₃N₄ from the Materials Project", "solid Cd₄SiSe₆ from the Materials Project"]}, "unpaired_electrons": {"0": 1, "-1": 0}}, "ground_state": {"method": "r²SCAN+rVV10", "program": "our DFT code", "energy_above_hull_meV_per_atom": 60, "magnetic_order": "none"}, "notes_on_the_results": {"notes": ["Aligned by the mean electrostatic potential, HSE06's valence-band top lies 0.34 eV below r²SCAN+rVV10's, and its conduction-band bottom 0.20 eV above r²SCAN+rVV10's, whose gap is 0.79 eV with the supercell's settings. These values leave out spin–orbit coupling, which narrows the ground state's gap by 0.11 eV. Unless it is said below, a deep level stays put while those edges move, so its depth changes by that edge's shift.", "At a charge of 0 the hole has a wide orbital made of the band's own states, so that hole's energy is counted from the valence-band top, and moves with it from r²SCAN to HSE06.", "At a charge of −1, it has 1 Si at 1.66 Å, 1 Cd at 2.21 Å and 2 Ag at 2.24 Å, where Se had 1 Si at 2.29 Å, 2 Ag at 2.61 to 2.64 Å and 1 Cd at 2.71 Å, and lies 0.3 Å off the site, and one Ag atom has moved 0.7 Å towards the defect's site. At a charge of 0, with one unpaired electron and 38% of the atoms' spin on one N, two Ag and one Te, it has 1 Si at 1.68 Å, 2 Ag at 2.19 Å and 1 Cd at 2.26 Å, where Se had 1 Si at 2.29 Å, 2 Ag at 2.61 to 2.64 Å and 1 Cd at 2.71 Å, and lies 0.4 Å off the site, and one Ag atom has moved 1.0 Å towards the defect's site.", "These energies put the crystal 60 meV per atom above its competing phases of other formulas, so it is taken as level with them, which narrows the chemical potentials' range or fixes them.", "With the Fermi level at the valence-band top, the formation energy is 3.64 eV at a charge of +1. By these runs that charge is never stable, and in a larger cell the defect may not keep it.", "N₂ is taken as no richer than at 1000 K and 1 bar, and all else is at 0 K. No growth is in equilibrium with so unstable a crystal. Its own atoms' chemical potentials are on average 0.06 eV higher than those that are used, and one element's may be many times that, which would shift the formation energies, but not the levels.", "The level (0/−1) is probably shallow, since nearly all of its depth is the correction for the cell's size. Only the nearest neighbours are listed, so longer bonds may be left out."]}, "run_times": {"this_property": ["Our DFT code, r²SCAN single point, 2 runs (8 atoms): 10 s (48 k-points) and 22 s (200 k-points) on 4 vCPUs.", "Our DFT code, r²SCAN single point with band energies, 3 runs (8 atoms, 96 k-points): from 16 s (bands at 17 k-points) to 44 s (bands at 180 k-points) on 4 vCPUs, summing to 96 s.", "Our DFT code, HSE06 single point with band energies (8 atoms, 75 k-points, bands at 2 k-points): 2.4 min on 16 vCPUs (AMD EPYC).", "Our DFT code, HSE06 single point (8 atoms, 75 k-points): 1.8 min on 16 vCPUs (AMD EPYC).", "Our DFT code, r²SCAN single point with band energies (8 atoms, 100 k-points, bands at 4 k-points): 16 s on 4 vCPUs (AMD EPYC).", "Our DFT code, r²SCAN DFPT Γ-point phonons, permittivity and Born charges with their ground state (8 atoms, 96 k-points, 648-point k-mesh for the density and further k-points of its own for the field's response): 3.2 min on 16 vCPUs (AMD EPYC).", "pydefect, finite-size charge corrections, 8 runs: 2 s each on 4 vCPUs (AMD EPYC), summing to 16 s.", "Its runs, timed or not, include those on the perfect crystal, and any on an element, but not those behind its hull of competing phases."]}}